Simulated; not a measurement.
{"formula": "TaPd2Pt5", "space_group": "I4/mmm", "property": "electric field gradients and quadrupole couplings", "method": {"name": "r²SCAN", "program": "our DFT code", "known_error": "These runs use's own PAW data, which differ from the ground state's."}, "notes": ["The gradients are for atoms at rest. Vzz is the tensor's principal value of largest size. A coupling is the size of eQVzz/h, for the isotope's tabulated quadrupole moment Q (Stone, IAEA, INDC(NDS)-0833, 2021). A site's number counts its element's sites in the structure's order.", "Spin–orbit coupling is left out, which can move the gradients at and beside Ta and Pt. In our tests it moved some heavy elements' by next to nothing, and Bi's in Bi₂Se₃ by over half."], "caution": "Some of these results are doubtful; see the notes after them.", "structure": {"cell": {"a": 3.971, "c": 15.628}, "sites": [["Ta", "2a", 0, 0, 0], ["Pd", "4e", 0, 0, 0.2532], ["Pt", "2b", 0, 0, 0.5], ["Pt", "8g", 0, 0.5, 0.1213]], "relaxed_in": "r²SCAN", "starting_structure": "a calculated one from the Alexandria database"}, "values": {"sites": {"Ta": {"Vzz_1e21_V_per_m2": -6.4, "asymmetry": 0.0, "isotope": "181Ta", "quadrupole_coupling_size_MHz": 491, "highest_NQR_line_MHz": 105}, "Pd": {"Vzz_1e21_V_per_m2": 1.51, "asymmetry": 0.0, "isotope": "105Pd", "quadrupole_coupling_size_MHz": 24.1, "highest_NQR_line_MHz": 7.23}, "Pt1": {"Vzz_1e21_V_per_m2": -8.97, "asymmetry": 0.0, "Vzz_axis": "along c"}, "Pt2": {"Vzz_1e21_V_per_m2": -6.41, "asymmetry": 0.04, "Vzz_axis": "at right angles to c"}}}, "ground_state": {"method": "r²SCAN", "program": "our DFT code", "energy_above_hull_meV_per_atom": 0, "magnetic_order": "none"}, "notes_on_the_results": {"notes": ["By Löwdin's projections in our DFT code, Pt1's d orbitals hold 8.91 electrons, and dxy + dx²−y² − (dxz + dyz)/2 − dz² is −0.03, with z along the axis of Vzz; Pt2's d orbitals hold 8.95 electrons, and dxy + dx²−y² − (dxz + dyz)/2 − dz² is −0.01, with z along the axis of Vzz. These counts move charge from anions to cations, so they compare only between sites with like neighbours, and to about 0.03 electron. A positive imbalance makes Vzz more positive, but uneven p orbitals, which aren't counted, often outweigh it.", "The gradient at Pd, Pt1 and Pt2 is what is left of large parts that cancel. In our repeats of gradients over 0.3 × 10²¹ V/m² that passed our other checks, our DFT code's and VASP's sizes differed by over a quarter at 3 of 36 sites of Pd.", "At Ta and Pd, a coarser mesh of k-points may change the gradient by up to a quarter, or by 0.04 × 10²¹ V/m² where it is small.", "We haven't compared a gradient at Pt1 and Pt2 with measurement, so the known error doesn't cover it."]}, "run_times": {"this_property": ["Our DFT code, r²SCAN single point with electric field gradients (8 atoms, 3,087 k-points): 87 s on 4 vCPUs (Intel Xeon).", "Our DFT code, r²SCAN single point with electric field gradients on a coarser k-mesh as a check (8 atoms, 1,600 k-points): 40 s on 4 vCPUs (Intel Xeon).", "Our DFT code, r²SCAN single point (8 atoms, 800 k-points): 14 s on 4 vCPUs (AMD EPYC).", "Together these used 9.4 vCPU-minutes."]}}